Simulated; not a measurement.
{"formula": "Nb2Ir2SnGe", "space_group": "Pm", "property": "Mössbauer parameters", "of": {"nucleus": "119Sn"}, "method": {"name": "r²SCAN", "program": "dft", "known_error": "In our tests its isomer shifts missed 27 measured ones by 0.12 mm/s on average, and its splittings were typically a quarter off, and too large for tin(II)."}, "notes": ["The parameters are for atoms at rest. Velocities are for the γ ray of 23.87 keV. The splitting has the sign of eQVzz, for the excited level's tabulated quadrupole moment Q of −132 mb (Stone, IAEA, INDC(NDS)-0833, 2021). A site's number counts its element's sites in the structure's order.", "The isomer shift is against CaSnO₃ or SnO₂, from the density at the nucleus by a straight line that is fitted to the measured shifts of 27 sites. How well it ranks similar crystals hasn't been tested.", "Spin–orbit coupling is left out, which can move the gradients at and beside Ir and Sn. In our tests it moved some heavy elements' by next to nothing, and Bi's in Bi₂Se₃ by over half.", "Where the asymmetry is near 1, the signs and Vzz's axis say little.", "The remaining notes are on the crystal's structure and ground state.", "In an intermetallic compound, boride, carbide or silicide of a transition metal, the gap in r²SCAN can be too wide as well as too narrow."], "values": {"sites": {"Sn1": {"isomer_shift_mm_per_s": 1.38, "quadrupole_splitting_mm_per_s": 0.06, "Vzz_1e21_V_per_m2": -0.77, "asymmetry": 0.05, "Vzz_axis": "at 13° to its shortest bond (to Ir)"}, "Sn2": {"isomer_shift_mm_per_s": 1.37, "quadrupole_splitting_mm_per_s": 0.17, "Vzz_1e21_V_per_m2": -1.8, "asymmetry": 0.88, "Vzz_axis": "at 14° to its shortest bond (to Ir)"}, "Sn3": {"isomer_shift_mm_per_s": 1.38, "quadrupole_splitting_mm_per_s": -0.14, "Vzz_1e21_V_per_m2": 1.71, "asymmetry": 0.02, "Vzz_axis": "at 86° to its shortest bond (to Ir)"}, "Sn4": {"isomer_shift_mm_per_s": 1.37, "quadrupole_splitting_mm_per_s": -0.18, "Vzz_1e21_V_per_m2": 2.07, "asymmetry": 0.67, "Vzz_axis": "towards a neighbouring Ir"}}, "mean_isomer_shift_mm_per_s": 1.38}, "structure": {"cell": {"a": 10.559, "b": 4.308, "c": 10.571, "beta": 109.48}, "sites": [["Nb", "1a", 0, 0, 0], ["Nb", "1a", 0.2442, 0, 0.752], ["Nb", "1a", 0.4945, 0, 0.4897], ["Nb", "1a", 0.7496, 0, 0.2473], ["Nb", "1b", 0.1217, 0.5, 0.3664], ["Nb", "1b", 0.37, 0.5, 0.1227], ["Nb", "1b", 0.6263, 0.5, 0.8763], ["Nb", "1b", 0.8697, 0.5, 0.6218], ["Ir", "1a", 0.2433, 0, 0.9992], ["Ir", "1a", 0.4975, 0, 0.7479], ["Ir", "1a", 0.7404, 0, 0.4909], ["Ir", "1a", 0.9997, 0, 0.2433], ["Ir", "1b", 0.1199, 0.5, 0.6294], ["Ir", "1b", 0.3699, 0.5, 0.3643], ["Ir", "1b", 0.6293, 0.5, 0.1282], ["Ir", "1b", 0.878, 0.5, 0.8781], ["Sn", "1a", 0.4976, 0, 0.9995], ["Sn", "1a", 0.7478, 0, 0.7469], ["Sn", "1a", 0.9971, 0, 0.4964], ["Sn", "1b", 0.3703, 0.5, 0.6204], ["Ge", "1a", 0.247, 0, 0.2459], ["Ge", "1b", 0.1215, 0.5, 0.8748], ["Ge", "1b", 0.6215, 0.5, 0.37], ["Ge", "1b", 0.8742, 0.5, 0.1228]], "relaxed_in": "r²SCAN", "starting_structure": "a calculated one from the Open Quantum Materials Database"}, "ground_state": {"method": "r²SCAN", "program": "dft", "energy_above_hull_meV_per_atom": 16, "magnetic_order": "none"}, "notes_on_the_results": {"notes": ["By Löwdin's projections, Sn2's valence shell holds 1.31 s and 3.02 p electrons, of which the p orbital along the axis of Vzz holds 1.01 electrons, and the two across it 1.00 each on average; Sn3's valence shell holds 1.32 s and 3.02 p electrons, of which the p orbital along the axis of Vzz holds 1.00 electrons, and the two across it 1.01 each on average; Sn4's valence shell holds 1.32 s and 3.02 p electrons, of which the p orbital along the axis of Vzz holds 1.00 electrons, and the two across it 1.01 each on average. These counts move charge from anions to cations, so they compare only between sites with like neighbours, and to about 0.03 electron. In our tests an imbalance of under 0.2 electron followed the gradient poorly. In a few test crystals an s electron was worth about +3.6 mm/s of shift, and a p electron −0.4."]}, "run_times": {"this_property": ["r²SCAN single point with electric field gradients (24 atoms, 84 k-points): 39 s on 16 vCPUs (AMD EPYC).", "r²SCAN single point (24 atoms, 84 k-points): 44 s on 16 vCPUs (AMD EPYC).", "Together these used 22 vCPU-minutes."]}}